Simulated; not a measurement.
{"what": "Modifying a surface, as before an etch: added HF, on bare rutile GeO₂(110)", "coverage": "2 HF molecules in the cell, which is 1.9 per nm², or 1/3 for each (1×1) cell of the unreconstructed face", "series": "The coverage changes, through 1, 2, 3, 4, 6 and 9 in the cell.", "method": "Plane-wave PAW DFT in our DFT code, with a smooth cutoff centred on 570 eV, a Γ-centred 2×2 mesh, a dipole correction, and Gaussian smearing of 0.02 eV, extrapolated to zero. Slabs and gases were relaxed in r²SCAN+rVV10. RPBE, rev-vdW-DF2 and HSE06 are single points on the r²SCAN+rVV10 structures and lattice, and of those only rev-vdW-DF2 has dispersion. The cell keeps the untreated lattice, so a modified layer can be strained. Energies have no zero-point, thermal or spin–orbit terms, and none is a barrier. Each slab's energy had a search for lower electronic states, spin-polarised ones included (a lighter one in HSE06). Each gas is the lowest of a few shapes, in each functional's own lowest spin, which needn't be the measured ground state.", "starting_surface": "Ge₄₈O₉₆, over 107.1 Å². The slab was cut from the bulk crystal, with 4 trilayers, of which the lowest 2 are held. Its back is bare and relaxed. Binding on this face changes with the number of layers. On the bare slab, split water is bound about 0.1 eV (7%) more weakly than with five or six.", "search": "Basin hopping with short anneals, on the learned potentials PET-MAD-XS and PET-MAD-S (1.6), which have no spin, tried 5,332 structures, with the added atoms on the surface, in its bonds and beneath it. The lowest structures with other added elements were also tried here, first on a learned potential. The surface's own atoms could move, but none was added or lost. A structure didn't count if a molecule had come off (but for a hydride that hydrogen bonds hold), if two like added atoms had bonded, if one lay among the held atoms, or if it stood over 6 Å above the starting top. DFT calculated 16 of them and relaxed 10, with PET-MAD-S choosing the optimiser's steps. The lowest in this cell needn't be the real surface's form, nor one that it can reach.", "known_errors": "This surface's values haven't been checked against measurements. On elemental metals, r²SCAN+rVV10 overbound 14 measured adatoms by a mean 12% of their bonds (0.41 eV), and RPBE erred by 5%. Against nine measured enthalpies of reactions among main-group gases, the bare electronic energies were off by a mean 2% (0.16 eV) in r²SCAN+rVV10, 8% in RPBE, 5% in rev-vdW-DF2 and 2% in HSE06. Against four of tungsten's fluorides, which also lack spin–orbit coupling, r²SCAN+rVV10 overbound by a mean 7% (0.9 eV). Removal energies haven't been checked against measurements, and aren't etch rates. They can jump by several eV between coverages, with how well the hole heals. Of about 1,600 whose remaining atoms another calculation also reached, a fifth were over 10% lower with the rest in its lowest known form. RPBE's removal energies can be far below the others'. In one test each on Si, TiN and HfO₂, relaxing the slabs in RPBE at its own volume raised them by 1, 5 and 19% (up to 0.65 eV), which closed under a fifth of that difference. A second search, twice as hard and from another seed, ended over 0.05 eV a cell above or below the first in 3 of 78 plain overlayers, and in 33 of 76 rebuilt layers. Those 33 differed by a median 3% of the mean reaction energy (0.04 eV), and four by over 10%. On the same structures and one k-point, VASP differed from our DFT code by a mean 0.7% in both 173 reaction energies (0.01 eV) and 100 removal energies (0.03 eV).", "lowest_structure_in_r²SCAN+rVV10": "The added atoms lie on the surface, and break none of its back bonds. Still whole: 0 of the 2 HF.", "reaction_energies_eV (negative is downhill)": [{"reaction": "HF(g) → HF(surface, split or whole)", "mean_from_the_starting_surface": {"r²SCAN+rVV10": -1.94, "RPBE": -1.09, "rev-vdW-DF2": -1.59, "HSE06": -1.64}, "methods_on_its_sign": "they agree", "mean_from_1_to_2_in_the_cell": {"r²SCAN+rVV10": -1.94, "RPBE": -1.08, "rev-vdW-DF2": -1.58, "HSE06": -1.65}}], "taking_off_an_atom": {"about": "The energy to take one atom of the surface into the gas, alone or with ligands from within 5 Å. PET-MAD-S ranked up to 12 unlike atoms that have enough within that reach, mostly with only their own and the nearest others, and DFT relaxed what the easiest of those left behind. That had no further search, so each value is an upper bound on its reaction's energy in this cell. A lone atom was taken from a modified site. Bonds and moves are net changes, since a like atom can drop into the hole. Only these products were tried.", "from_this_surface": [{"leaves_as": "H₂O(g)", "its_unpaired_electrons_in_r²SCAN+rVV10": 0, "energy_eV": {"r²SCAN+rVV10": 3.9, "RPBE": 2.85, "rev-vdW-DF2": 3.51, "HSE06": 3.58}, "methods_on_the_sign": "they agree", "bonds_cut": {"Ge–O": 3, "O–H": 2}, "net_bonds_gained_by_the_rest": {"Ge–F": 2}, "its_ligands": "It had none of its 2 ligands, and took 2 from other atoms.", "atoms_tried": 2, "largest_move_of_the_rest_Å": 2.73, "with_the_rest_in_its_lowest_known_form": {"about": "Another calculation reached a lower structure of the remaining atoms, as the surface with O replaced by 2 F (1 in the cell). Getting there from this one may take several hops, which weren't calculated.", "energy_eV": {"r²SCAN+rVV10": 2.2, "RPBE": 1.17, "rev-vdW-DF2": 1.84, "HSE06": 1.89}}}]}, "the_modified_layer": {"about": "All in r²SCAN+rVV10, as means over each group. For the surface's own atoms, two numbers are the values before and after the modification. Bonds are judged by distance. A back bond joins two of the starting surface's atoms, other than H and terminal groups, and counts as broken once it's 25% longer or another atom has gone into it. ICOHP (more negative for a stronger covalent bond, and not a bond energy) and the bond order ICOBI come from our DFT code's own, still provisional projection, and compare only between bonds of the same elements. Bader's charges are left out where their basins are in doubt. Löwdin's depend on the projection, and show only trends.", "added_atoms": [{"atoms": "2 F, bonded to 1 Ge", "height_over_those_Å": 1.76, "Bader_charge_e": -0.74, "Löwdin_charge_e": -0.51, "F–Ge": {"length_Å": 1.764, "ICOHP_eV": -6.92, "ICOBI": 0.58}}, {"atoms": "2 H, bonded to 1 O", "height_over_those_Å": 0.65, "Bader_charge_e": 0.65, "Löwdin_charge_e": 0.44, "H–O": {"length_Å": 0.973, "ICOHP_eV": -9.13, "ICOBI": 0.76}}], "lowest_and_highest_added_atom_over_the_starting_top_Å": [0.54, 0.65], "mean_distance_to_the_nearest_like_added_atom_Å": {"F": 6.22, "H": 6.22}, "the_surface's_atoms": [{"atoms": "2 Ge, bonded to 1 F of the added atoms", "rise_Å": 0.25, "Bader_charge_e": [2.53, 2.62], "change_of_Löwdin_charge_e": 0.02, "back_bonds_an_atom": {"before": 5.0, "kept": 5.0}, "kept_back_bonds": {"to": "O", "length_Å": [1.852, 1.91], "ICOHP_eV": [-6.25, -5.44], "ICOBI": [0.613, 0.506]}}, {"atoms": "2 O, bonded to 1 H of the added atoms", "rise_Å": 0.0, "Bader_charge_e": [-1.23, -1.24], "change_of_Löwdin_charge_e": 0.1, "back_bonds_an_atom": {"before": 2.0, "kept": 2.0}, "kept_back_bonds": {"to": "Ge", "length_Å": [1.787, 1.929], "ICOHP_eV": [-7.64, -5.17], "ICOBI": [0.73, 0.487]}}], "broken_back_bonds_in_the_cell": 0}, "levels_eV": {"about": "The edges are the highest filled and lowest empty levels on the mesh, from the vacuum over the top face. The whole slab's are often states of its untreated back, so the upper half's take only levels with a third or more of their weight above about the starting slab's middle, and can jump by 1 eV or more as a level crosses that share. They are a thin slab's, which may be surface states, and aren't the bulk's ionisation energy or electron affinity.", "edges": {"r²SCAN+rVV10": {"before": {"whole_slab": [-8.27, -5.98], "upper_half": [-8.28, -5.98]}, "after": {"whole_slab": [-8.03, -5.67], "upper_half": [-8.11, -5.1]}}, "HSE06": {"before": {"whole_slab": [-9.12, -5.65], "upper_half": [-9.13, -5.65]}, "after": {"whole_slab": [-8.89, -5.33], "upper_half": [-8.99, -4.75]}}}, "rise_of_the_vacuum_level_over_the_held_atoms'_potential": {"r²SCAN+rVV10": -0.23, "RPBE": -0.19, "rev-vdW-DF2": -0.21, "HSE06": -0.23}}, "other_structures": {"others_that_r²SCAN+rVV10_relaxed_to_within_0.01_to_0.2_eV_a_cell": 3}, "structure": {"about": "Relaxed in r²SCAN+rVV10, in Cartesian Å, and without its 102 deepest atoms.", "cell": [[10.619, 0.0, 0.0], [3.333, 10.083, 0.0], [0.0, 0.0, 31.0]], "added": ["H 2.75 1.09 14.58", "H 9.73 6.13 14.58", "F 11.00 4.36 14.47", "F 7.36 9.41 14.47"], "others": ["O 2.33 1.67 13.93", "O 9.30 6.71 13.93", "O 0.01 0.01 13.91", "O 4.64 3.35 13.91", "O 6.99 5.05 13.91", "O 11.61 8.39 13.91", "Ge 5.81 4.21 12.87", "Ge 12.78 9.25 12.87", "O 4.66 5.79 12.78", "O 8.30 0.75 12.78", "O 3.30 7.67 12.74", "O 6.95 2.63 12.74", "Ge 1.09 0.81 12.73", "Ge 8.06 5.85 12.73", "Ge 3.54 2.58 12.73", "Ge 10.52 7.62 12.73", "O 10.61 2.39 12.73", "O 2.38 4.11 12.73", "O 6.97 7.44 12.73", "O 9.35 9.16 12.73", "Ge 11.11 4.22 12.71", "Ge 7.46 9.26 12.71", "O 9.21 4.31 12.64", "O 11.62 6.05 12.64", "O 5.57 9.35 12.64", "O 4.64 1.01 12.64", "Ge 8.79 2.53 12.44", "Ge 5.15 7.57 12.44", "Ge 2.82 5.89 12.44", "Ge 6.47 0.85 12.44", "O 2.30 1.71 11.53", "O 9.28 6.75 11.53", "O 10.56 0.01 11.45", "O 6.92 5.05 11.45", "O 4.66 3.41 11.45", "O 11.63 8.45 11.45", "O 11.12 4.20 10.74", "O 7.48 9.24 10.74", "O 8.78 2.50 10.65", "O 5.14 7.54 10.65", "O 6.49 0.84 10.65", "O 2.85 5.89 10.65"]}, "beyond_DFT": {"method": "The RPA is exact exchange and the random-phase approximation's correlation on PBEsol's orbitals, in our DFT code, as single points without spin on the r²SCAN+rVV10 structures, and rSE adds renormalised single excitations. The slabs have one shifted k-point, or 2×2 where that needed a large correction, and 10 Å or more of vacuum, and the response a cutoff of 200 eV, with our DFT code's own corrections for the mesh and that cutoff. A 2×2 mesh moved three such energies by at most 2%, and six with large corrections by 1 to 22% (about 0.02 eV at most). 400 eV moved three on Si(100) by about 1%. These values haven't been checked against measurements.", "k_mesh": "1×1", "reaction": "HF(g) → HF(surface, split or whole)", "mean_from_the_starting_surface_eV": {"RPA": -1.72, "RPA+rSE": -1.74}}, "run_times": ["r²SCAN+rVV10 relaxation of the starting surface in our DFT code, with other functionals' single points (144 atoms): 1,311 s on 16 vCPUs (Intel Xeon).", "r²SCAN+rVV10 relaxations of a gas in our DFT code, with other functionals' single points, 2 runs (2 to 3 atoms): 800 to 1,851 s each on 8 vCPUs (AMD EPYC).", "relaxations with the treatment undone, on the learned potential PET-MAD-S (1.6): 44 s on 16 vCPUs (Intel Xeon 6975P-C).", "HSE06 single points in our DFT code, from r²SCAN+rVV10's states, 2 runs (144 to 148 atoms): 51 to 88 s each on one H100.", "basin hopping on the learned potentials PET-MAD-XS and PET-MAD-S (1.6), 2 runs (148 atoms): 1,293 to 1,546 s each on 16 vCPUs (AMD EPYC, Intel Xeon).", "r²SCAN+rVV10 relaxations of a coverage's candidates in our DFT code, with other functionals' single points (148 atoms): 1,968 s on 16 vCPUs (AMD EPYC).", "relaxations with a learned potential, and not DFT (148 atoms): 2 s on one shared H100.", "r²SCAN+rVV10 relaxations of the surfaces that products leave behind, in our DFT code, with other functionals' single points (145 atoms): 1,587 s on 16 vCPUs (AMD EPYC 9755).", "the RPA on PBEsol's orbitals, in our DFT code, 2 runs (144 to 148 atoms): 55 to 56 s each on one H100.", "the RPA on PBEsol's orbitals, in our DFT code (2 atoms): 10 s on one H200."]}